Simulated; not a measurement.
{"material": "amorphous Al₂O₃", "defect": "B in place of Al", "method": "These results are calculated by density functional theory, in the hybrid HSE06 unless a key names another functional. The film is modelled by 6 periodic cells, with no surface, which were chosen from 8 for a low energy and a wide gap. First the learned potential PET-MAD-S 1.6 quenched them from the melt at about 60 K/ps, with springs to keep hot anions from pairing. r²SCAN then aged each by keeping whichever of over 100 local disturbances lowered it, and r²SCAN+rVV10 relaxed it to zero stress. Plain r²SCAN then relaxed its atoms once more. Each site is a random Al atom of a cell. The film only relaxes about the defect, and isn't melted or annealed with it, so an impurity that was there during growth may be bonded otherwise. Our plane-wave PAW DFT code relaxed each charge at fixed volume and spin, first in r²SCAN (500 eV) from distorted starts and from the neighbouring charges' structures, and then in HSE06 (450 eV) from the best of those, at the k-point (¼, ¼, ¼), with Γ too for the band edges. Spin–orbit coupling and zero-point motion are left out. Charged cells have Kumagai and Oba's correction, and vertical levels that of Gake et al., both in our own code, with the film's dielectric constants from perturbation theory in r²SCAN, at Γ in one to three of its cells.", "known_error": "In our tests, mostly on vacancies, H and main-group guests in oxides and nitrides, a site's thermodynamic level in HSE06 moved by 0.05 eV in VASP at the same structures (root mean square), by 0.2 in a cell four times as large, and by 0.2 with 60% more starts, which moved a mean of six sites by 0.1. Most hardly moved, and a few by 1 eV or more. Those starts moved HSE06's vertical levels by 0.4 eV, and formation energies in both HSE06 and r²SCAN by 0.2, apart from two sites in Si₃N₄. Where we compared them, HSE06's gaps of such cells lay from about 1.5 eV under measured ones (SiO₂ and AlN) to about 1 over (Nb₂O₅), so whether a level near an edge is in a real film's gap isn't settled.", "check_against_measurements": "In HSE06, eleven vertical levels in amorphous oxides were 0.9 eV from measured absorption, photoemission and detrapping energies (root mean square), which misses our bar of 0.6, though an absorption also has the attraction that these leave out. The error in a change was 1.2 eV, against 2.1 for predicting none. HSE06's thermodynamic levels in two silicate glasses failed against redox potentials in melts: under 80% of pairs were in order, and changes were worse than predicting none. A melt compensates each charge and these cells don't, and the errors follow the defect's charge, by about 1 eV for each unit.", "definitions": "A level is the Fermi level at which two relaxed charges are equal in energy, whatever barrier lies between them. A vertical level keeps the atoms of its first charge, and has no attraction between electron and hole. Each method's edges are its own highest filled and lowest empty levels of the same cell with nothing added. They can be tail states, and they and the film's own traps can lie on the miscoordinated atoms that a fast quench leaves. U is the level at which a charge gains an electron less that at which it loses one. It is given only at sites where every carrier is on or beside the defect, and the spin on the B changes in both steps with no bond between anions made or broken, so its mean needn't be the difference of the mean levels. A carrier counts as spread if under about half of it lies in a sphere of 15 atoms' volume. So small a cell can't hold a shallow, hydrogen-like state. A state with no unpaired electron is spin-restricted. Each method has its own state of each charge, which is the lowest that it found, except that one with a spread carrier has to be 0.7 eV lower to count, and one with a carrier trapped elsewhere 0.5 eV. Charges that weren't tried can be lower, as the film itself can trap further carriers. A bond is any contact within 0.45 Å of the covalent radii's sum that no third atom bridges at over 80°. Formation energies have the Fermi level at the method's own valence edge, and exchange atoms with α-rhombohedral B and fcc Al. They leave out what the glass itself gained, where undoing the defect shows a gain. If the B held all the change, its formal valence would be the charge plus 3. An atom's spin or share is that in its Voronoi cell.", "charges_tried": ["+1", "0", "−1"], "site": "5 of 6", "place_angstrom": [3.32, 0.72, 3.01], "bonds_of_the_Al_that_was_there_in_r2scan": "O at 1.80, O at 1.81, O at 1.85, O at 1.88, O at 1.98 Å", "the_host_cells_atoms_by_number_of_bonds_in_r2scan": {"Al": {"4": 24, "5": 18, "6": 2}, "O": {"2": 4, "3": 58, "4": 4}}, "structure_before_relaxing_made_from_the_r2scan_host": {"lattice_angstrom": [[10.76, 0.053, -0.124], [0.053, 10.451, 0.085], [-0.123, 0.085, 10.452]], "positions_angstrom": {"Al1": [5.57, 2.21, 2.63], "Al2": [6.56, 7.58, 10.44], "Al3": [8.26, 2.24, 7.97], "Al4": [1.29, 0.27, 4.81], "Al5": [3.82, 8.8, 1.04], "Al6": [1.55, 2.89, 6.32], "Al7": [9.18, 9.46, 0.87], "Al8": [4.74, 8.93, 8.48], "Al9": [1.46, 7.59, 5.53], "Al10": [5.71, 5.03, 8.74], "Al11": [4.79, 2.95, 6.31], "Al12": [0.52, 2.79, 3.82], "Al13": [7.01, 4.79, 1.19], "Al14": [9.42, 7.19, 7.05], "Al15": [5.37, 8.27, 4.06], "Al16": [2.75, 3.85, 2.06], "Al17": [10.48, 10.25, 8.64], "Al18": [10.44, 5.08, 5.86], "Al19": [2.83, 6.94, 2.74], "Al20": [4.54, 10.47, 5.92], "Al21": [7.46, 10.22, 8.78], "Al22": [10.41, 4.63, 1.31], "Al23": [8.62, 9.51, 6.16], "Al24": [3.4, 6.16, 10.21], "Al25": [3.14, 4.82, 4.74], "Al26": [3.12, 3.59, 9.37], "Al27": [5.78, 2.25, 10.0], "Al28": [2.93, 1.21, 8.31], "Al29": [8.92, 5.18, 9.27], "Al30": [6.13, 7.31, 6.44], "Al31": [8.54, 0.95, 3.16], "Al32": [6.01, 5.14, 3.85], "Al33": [3.06, 6.56, 7.48], "Al34": [6.32, 10.14, 1.97], "Al35": [1.05, 0.19, 1.58], "Al36": [1.97, 8.87, 8.66], "Al37": [7.49, 4.44, 6.65], "Al38": [0.41, 7.01, 9.93], "Al39": [7.26, 1.35, 5.45], "Al40": [8.61, 3.69, 3.66], "Al41": [7.81, 7.52, 2.64], "Al42": [0.09, 2.44, 9.64], "Al43": [0.0, 8.19, 3.4], "O44": [5.49, 1.46, 5.67], "O45": [1.37, 1.04, 3.14], "O46": [6.76, 8.82, 3.2], "O47": [6.01, 1.39, 1.1], "O48": [0.59, 1.65, 5.54], "O49": [2.71, 6.13, 5.79], "O50": [1.42, 7.17, 3.69], "O51": [3.29, 5.27, 3.04], "O52": [8.05, 2.66, 6.27], "O53": [7.42, 4.56, 4.71], "O54": [8.45, 0.11, 4.7], "O55": [7.04, 1.45, 9.08], "O56": [8.14, 3.91, 8.41], "O57": [0.55, 8.76, 9.71], "O58": [2.18, 8.19, 7.05], "O59": [5.66, 6.67, 4.78], "O60": [8.12, 8.06, 0.96], "O61": [2.06, 6.72, 9.09], "O62": [5.58, 8.93, 0.88], "O63": [3.78, 5.03, 8.49], "O64": [10.69, 9.37, 1.88], "O65": [9.83, 6.63, 8.74], "O66": [9.94, 9.14, 7.24], "O67": [5.09, 0.41, 3.1], "O68": [5.96, 3.98, 10.24], "O69": [1.73, 2.61, 9.02], "O70": [7.2, 2.04, 3.66], "O71": [0.63, 9.15, 4.82], "O72": [3.06, 0.19, 4.79], "O73": [4.6, 7.49, 7.51], "O74": [3.69, 2.42, 2.53], "O75": [8.96, 9.92, 9.63], "O76": [0.31, 1.04, 0.32], "O77": [3.44, 9.02, 9.66], "O78": [9.87, 1.58, 8.32], "O79": [6.56, 5.89, 7.41], "O80": [1.49, 0.12, 8.21], "O81": [6.68, 6.2, 2.35], "O82": [2.82, 10.17, 1.64], "O83": [3.09, 4.43, 0.42], "O84": [3.17, 2.38, 6.88], "O85": [5.46, 9.03, 5.64], "O86": [3.96, 8.22, 3.06], "O87": [7.87, 7.94, 6.38], "O88": [8.11, 0.08, 1.75], "O89": [8.69, 4.37, 1.95], "O90": [10.12, 4.03, 10.1], "O91": [0.2, 6.18, 1.0], "O92": [7.58, 5.92, 10.23], "O93": [5.14, 6.53, 10.01], "O94": [4.21, 10.43, 7.67], "O95": [2.98, 7.2, 1.03], "O96": [8.94, 5.47, 6.64], "O97": [10.19, 4.22, 4.36], "O98": [4.72, 4.14, 5.0], "O99": [0.75, 4.2, 7.04], "O100": [7.59, 0.22, 7.0], "O101": [0.03, 6.78, 6.06], "O102": [9.26, 7.51, 3.5], "O103": [5.93, 3.94, 2.46], "O104": [5.82, 3.59, 7.51], "O105": [4.11, 2.1, 9.4], "O106": [0.99, 3.67, 2.22], "O107": [6.44, 8.82, 8.99], "O108": [2.01, 3.51, 4.68], "O109": [9.7, 2.19, 3.15], "B110": [3.32, 0.72, 3.01]}}, "gap_in_hse06_ev": 5.31, "gap_in_r2scan_ev": 4.22, "levels": [{"charges": "+1/0", "above_valence_edge_in_hse06_ev": 0.45, "below_conduction_edge_in_hse06_ev": 4.86, "above_valence_edge_in_r2scan_ev": -0.26, "notes_on_hse06": ["Here a carrier lies mainly on the film's atoms beyond the defect's first neighbours at charge +1, in a trap that the film has anyway or that the defect made."]}, {"charges": "0/−1", "above_valence_edge_in_hse06_ev": 5.95, "below_conduction_edge_in_hse06_ev": -0.64, "above_valence_edge_in_r2scan_ev": 4.94, "notes_on_hse06": ["Here it lies above the conduction edge, so charge −1 is at best metastable."]}], "vertical_levels": [{"from_charge": "−1", "to_charge": "0", "above_valence_edge_in_hse06_ev": 3.59, "below_conduction_edge_in_hse06_ev": 1.73}], "states_in_hse06": [{"charge": "+1", "unpaired_electrons": 1, "carriers": "some trapped elsewhere in the film", "lowest_of_the_charges_tried_at_fermi_levels": "below 0.45 eV", "formation_energy_in_r2scan_ev": 3.19, "correction_included_in_hse06_ev": 0.2, "bonds_of_the_added_B": "O at 1.36, O at 1.40, O at 1.41 Å", "atoms_with_most_spin": [{"atom": "O96", "spin": 0.68, "from_the_added_atom_angstrom": 8.2, "bonds": "Al at 1.81, Al at 1.86, Al at 2.07 Å"}, {"atom": "O56", "spin": 0.26, "from_the_added_atom_angstrom": 7.2, "bonds": "Al at 1.75, Al at 1.81, Al at 1.94 Å"}], "other_minima": [{"uncorrected_energy_over_this_in_hse06_ev": 0.2, "unpaired_electrons": 1}], "unpaired_electrons_tried_in_either_method": [1], "starts": {"HSE06": 4, "r²SCAN": 13}, "largest_force_ev_per_angstrom": 0.025, "relaxed_positions_of_atoms_that_moved_over_0.15_angstrom": {"Al20": [4.43, 10.4, 6.04], "Al37": [7.35, 4.4, 6.57], "Al40": [8.74, 3.94, 3.67], "O45": [1.08, 1.04, 3.18], "O56": [8.3, 4.01, 8.21], "O67": [4.82, 0.4, 2.8], "O70": [6.93, 1.75, 3.65], "O72": [2.92, -0.05, 5.11], "O74": [3.61, 2.24, 2.24], "O82": [2.91, 10.39, 1.59], "O94": [4.24, 10.41, 7.81], "O97": [10.31, 4.34, 4.36], "O109": [9.5, 2.36, 3.26], "B110": [3.66, 0.84, 2.22]}}, {"charge": "0", "unpaired_electrons": 0, "lowest_of_the_charges_tried_at_fermi_levels": "above 0.45 eV", "formation_energy_in_r2scan_ev": 2.93, "bonds_of_the_added_B": "O at 1.36, O at 1.40, O at 1.41 Å", "other_minima": [{"uncorrected_energy_over_this_in_hse06_ev": 0.28, "unpaired_electrons": 0}], "unpaired_electrons_tried_in_either_method": [0], "starts": {"HSE06": 2, "r²SCAN": 12}, "largest_force_ev_per_angstrom": 0.04, "relaxed_positions_of_atoms_that_moved_over_0.15_angstrom": {"Al20": [4.44, 10.41, 6.04], "Al40": [8.76, 3.96, 3.66], "O45": [1.09, 1.06, 3.19], "O67": [4.81, 0.41, 2.81], "O70": [6.94, 1.73, 3.66], "O72": [2.93, -0.01, 5.11], "O74": [3.61, 2.25, 2.24], "O82": [2.91, 10.4, 1.6], "O97": [10.33, 4.35, 4.35], "O109": [9.5, 2.36, 3.26], "B110": [3.67, 0.85, 2.23]}}, {"charge": "−1", "unpaired_electrons": 1, "carriers": "on or beside the defect", "formation_energy_in_r2scan_ev": 7.88, "correction_included_in_hse06_ev": 0.3, "bonds_of_the_added_B": "O at 1.43, O at 1.53, O at 1.54 Å", "atoms_with_most_spin": [{"atom": "B110", "spin": 0.61}], "unpaired_electrons_tried_in_either_method": [1], "starts": {"HSE06": 1, "r²SCAN": 15}, "largest_force_ev_per_angstrom": 0.022, "relaxed_positions_of_atoms_that_moved_over_0.15_angstrom": {"Al20": [4.44, 10.4, 6.06], "Al40": [8.74, 3.99, 3.65], "O45": [0.9, 1.03, 3.13], "O67": [4.84, 0.35, 2.87], "O70": [6.91, 1.72, 3.67], "O72": [2.86, -0.14, 5.3], "O74": [3.66, 2.27, 2.26], "O82": [2.9, 10.35, 1.57], "O89": [8.73, 4.52, 1.93], "O94": [4.28, 10.42, 7.84], "O97": [10.33, 4.37, 4.33], "O109": [9.45, 2.4, 3.26], "B110": [3.51, 0.77, 2.56]}}]}